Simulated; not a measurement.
{"formula": "SrAu10In", "space_group": "Pmmm", "property": "electric field gradients and quadrupole couplings", "method": {"name": "r²SCAN", "program": "dft", "known_error": "These runs use's own PAW data, which differ from the ground state's."}, "notes": ["The gradients are for atoms at rest. Vzz is the tensor's principal value of largest size. A coupling is the size of eQVzz/h, for the isotope's tabulated quadrupole moment Q (Stone, IAEA, INDC(NDS)-0833, 2021). A site's number counts its element's sites in the structure's order.", "Spin–orbit coupling is left out, which can move the gradients at and beside Au and In. In our tests it moved some heavy elements' by next to nothing, and Bi's in Bi₂Se₃ by over half."], "caution": "Some of these results are doubtful; see the notes after them.", "structure": {"cell": {"a": 4.66, "b": 5.638, "c": 9.578}, "sites": [["Sr", "1a", 0, 0, 0], ["Au", "1d", 0.5, 0, 0.5], ["Au", "1f", 0.5, 0.5, 0], ["Au", "2q", 0, 0, 0.3411], ["Au", "2r", 0, 0.5, 0.1909], ["Au", "4v", 0.5, 0.2429, 0.2426], ["In", "1g", 0, 0.5, 0.5]], "relaxed_in": "r²SCAN", "starting_structure": "a calculated one from the Alexandria database"}, "values": {"sites": {"Sr": {"Vzz_1e21_V_per_m2": 4.21, "asymmetry": 0.57, "isotope": "87Sr", "quadrupole_coupling_size_MHz": 31.1, "highest_NQR_line_MHz": 5.04}, "Au1": {"Vzz_1e21_V_per_m2": 28.4, "asymmetry": 0.59, "Vzz_axis": "along b", "isotope": "197Au", "quadrupole_coupling_size_MHz": 375, "highest_NQR_line_MHz": 198}, "Au2": {"Vzz_1e21_V_per_m2": -25.6, "asymmetry": 0.33, "Vzz_axis": "along c", "isotope": "197Au", "quadrupole_coupling_size_MHz": 338, "highest_NQR_line_MHz": 172}, "Au3": {"Vzz_1e21_V_per_m2": -21.0, "asymmetry": 0.02, "Vzz_axis": "along a", "isotope": "197Au", "quadrupole_coupling_size_MHz": 278, "highest_NQR_line_MHz": 139}, "Au4": {"Vzz_1e21_V_per_m2": -23.0, "asymmetry": 0.5, "Vzz_axis": "along a", "isotope": "197Au", "quadrupole_coupling_size_MHz": 304, "highest_NQR_line_MHz": 158}, "Au5": {"Vzz_1e21_V_per_m2": 26.5, "asymmetry": 0.75, "Vzz_axis": "at 61° to its shortest bond (to Au)", "isotope": "197Au", "quadrupole_coupling_size_MHz": 350, "highest_NQR_line_MHz": 191}, "In": {"Vzz_1e21_V_per_m2": 15.1, "asymmetry": 0.45, "isotope": "115In", "quadrupole_coupling_size_MHz": 283, "highest_NQR_line_MHz": 46.3}}}, "ground_state": {"method": "r²SCAN", "program": "dft", "energy_above_hull_meV_per_atom": 38, "magnetic_order": "none"}, "notes_on_the_results": {"notes": ["By Löwdin's projections in the DFT code, Au1's d orbitals hold 9.75 electrons, and dxy + dx²−y² − (dxz + dyz)/2 − dz² is −0.05, with z along the axis of Vzz; Au2's d orbitals hold 9.73 electrons, and dxy + dx²−y² − (dxz + dyz)/2 − dz² is +0.05, with z along the axis of Vzz; Au5's d orbitals hold 9.74 electrons, and dxy + dx²−y² − (dxz + dyz)/2 − dz² is −0.04, with z along the axis of Vzz. These counts move charge from anions to cations, so they compare only between sites with like neighbours, and to about 0.03 electron. A positive imbalance makes Vzz more positive, but uneven p orbitals, which aren't counted, often outweigh it.", "The gradient at Au1, Au2, Au3, Au4 and Au5 is less sure than the known error says. Those of linear gold(I) were 11 to 38% too small, and those of square-planar gold(III) up to 1.9 mm/s off, most of all where the measured one is near zero.", "At Sr and In, a coarser mesh of k-points may change the gradient by up to a quarter, or by 0.04 × 10²¹ V/m² where it is small."]}, "run_times": {"this_property": ["r²SCAN single point with electric field gradients (12 atoms, 770 k-points): 86 s on 4 vCPUs (Intel Xeon).", "r²SCAN single point with electric field gradients on a coarser k-mesh as a check (12 atoms, 378 k-points): 42 s on 4 vCPUs (Intel Xeon).", "r²SCAN single point (12 atoms, 378 k-points): 23 s on 16 vCPUs (Intel Xeon).", "Together these used 15 vCPU-minutes."]}}